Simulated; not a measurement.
{"formula": "Ba3Ta2Se9", "space_group": "P2_1/c", "property": "a calculation that gave no result", "of": "the gap in a hybrid made for molecules, with unscreened exchange at long range", "method": {"name": "a long-range corrected hybrid, starting from the crystal as relaxed in r²SCAN+rVV10", "program": "The DFT code and perhaps", "settings": {"hybrid": "CAM-B3LYP"}, "in_general": "CAM-B3LYP (Yanai et al., 2004) and LC-ωPBE (Vydrov and Scuseria, 2006) lack a crystal's screening. Spin–orbit coupling and zero-point motion are left out. Allowing for those, in our tests CAM-B3LYP's gaps were 1 to 3 eV too wide in semiconductors and main-group oxides, and LC-ωPBE's 4 to 5, reaching 5 and 7 with partly filled d shells. CAM-B3LYP was within about 1 eV in alkali halides and alkaline-earth fluorides. The DFT code gives the levels and the moments. Our own scripts find the band edges, taking levels between the k-mesh's points from a like hybrid of shorter range."}, "notes": ["Its times may leave out other runs that it had begun."], "structure": {"cell": {"a": 7.366, "b": 12.394, "c": 17.605, "beta": 97.38}, "sites": [["Ba", "4e", 0.2381, 0.0871, 0.0848], ["Ba", "4e", 0.2475, 0.0638, 0.4175], ["Ba", "4e", 0.2505, 0.7477, 0.7472], ["Ta", "4e", 0.2163, 0.0624, 0.8508], ["Ta", "4e", 0.2757, 0.0682, 0.6527], ["Se", "4e", -0.0006, 0.0232, 0.2501], ["Se", "4e", 0.0073, 0.652, 0.5808], ["Se", "4e", 0.0084, 0.1932, 0.6175], ["Se", "4e", 0.195, 0.5841, 0.0703], ["Se", "4e", 0.2467, 0.2304, 0.7553], ["Se", "4e", 0.3185, 0.5787, 0.4385], ["Se", "4e", 0.4624, 0.21, 0.8798], ["Se", "4e", 0.4954, 0.5136, 0.2566], ["Se", "4e", 0.4897, 0.1611, 0.5816]], "relaxed_in": "r²SCAN+rVV10", "starting_structure": "a measured one from the Crystallography Open Database"}, "notes_on_the_results": {"notes": ["The run of CAM-B3LYP didn't finish."]}, "run_times": {"this_calculation": ["CAM-B3LYP single point (56 atoms, 4 k-points): 7.1 min on 32 vCPUs (AMD EPYC).", "The DFT code, double-range-separated hybrid single point with band energies, unfinished (56 atoms, 4 k-points, bands at 2 k-points): 10 h on 32 vCPUs (AMD EPYC).", "Together these used 324 vCPU-hours."]}}